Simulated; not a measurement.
{"formula": "LiLaBi2", "space_group": "P4/nmm", "property": "surface energy and work function", "of": {"face": "(1 0 0)", "termination": "LiLaBi2, with LiLaBi2 at 2.25 Å beneath it as cut"}, "method": {"name": "r²SCAN+rVV10 on a slab", "program": "dft", "known_error": "In our r²SCAN tests, work functions were 0.2 eV too low on average and up to 0.7 (37 faces of 16 crystals), and five elements' mean surface energies within 21% of measurement; compounds' are untested."}, "notes": ["The surface stress is rough: in our test on one face of a metal, it went from 0.8 to 1.9 N/m with the mesh and the thickness.", "The slab is bare and stoichiometric. A learned potential (PET-OMat) chose its cut and starting positions, from which r²SCAN+rVV10 relaxed it. A reconstruction may have been missed, and no other thickness was tried.", "The values leave out spin–orbit coupling."], "values": {"surface_energy_J_per_m2": 1.06, "work_function_eV": 3.88, "tensile_surface_stress_averaged_over_directions_N_per_m": 0.1, "outer_atoms_move_out_from_slab_middle_A": {"Li": -0.16, "La": -0.3, "Bi": 0.04}}, "structure": {"origin_choice": 2, "cell": {"a": 4.498, "c": 11.16}, "sites": [["Li", "2a", 0.75, 0.25, 0], ["La", "2c", 0.25, 0.25, 0.2583], ["Bi", "2b", 0.75, 0.25, 0.5], ["Bi", "2c", 0.25, 0.25, 0.8412]], "relaxed_in": "r²SCAN+rVV10", "starting_structure": "a calculated one from the Materials Project", "slab": {"atoms": 24, "thickness_A": 13.5, "surface_cell": {"a": 4.5, "b": 11.16, "gamma": 90.0}}}, "ground_state": {"method": "r²SCAN+rVV10", "program": "dft", "energy_above_hull_meV_per_atom": 0, "magnetic_order": "none"}, "notes_on_the_results": {"notes": ["The cut breaks 12.0 La–Bi (3.37 to 3.51 Å), 4.0 Bi–Bi (3.18 Å), 4.0 Li–Bi (2.86 Å), 4.0 Li–La (3.66 Å) and 4.0 Li–Li (3.18 Å) bonds per nm², for the two new faces together."]}, "run_times": {"this_property": ["The learned potential PET-OMat, first guess at the structure, which DFT may not use (8 atoms): 13 s on 4 vCPUs (Intel Xeon).", "The learned potential PET-OMat, screening and relaxations of candidate slabs, 3 runs (at most 112 atoms): from 25 s (1 face) to 3.0 min (12 faces) on 16 vCPUs, summing to 4.0 min.", "r²SCAN+rVV10 relaxation in a fixed cell (24 atoms, 27 k-points, cell with vacuum, 6 steps): 52 s on 16 vCPUs (AMD EPYC).", "r²SCAN+rVV10 single point, 2 runs: 65 s (8 atoms, 988 k-points) and 74 s (24 atoms, 52 k-points, cell with vacuum) on 4 vCPUs.", "r²SCAN+rVV10 relaxation in a fixed cell, 3 runs (cell with vacuum): from 9 s (8 atoms, 81 k-points, 4 steps) to 43 s (24 atoms, 36 k-points, 7 steps) on 16 vCPUs (AMD EPYC), summing to 72 s.", "r²SCAN+rVV10 single point (8 atoms, 169 k-points, cell with vacuum): 22 s on 4 vCPUs (Intel Xeon).", "r²SCAN+rVV10 single point, 5 runs: from 10 s (8 atoms, 1,014 k-points) to 26 s (24 atoms, 65 k-points, cell with vacuum) on 16 vCPUs (AMD EPYC), summing to 86 s.", "r²SCAN+rVV10 single point with band energies (16 atoms, 91 k-points, bands at 26 k-points, cell with vacuum): 29 s on 16 vCPUs (Intel Xeon).", "Together these used 2.3 vCPU-hours.", "These runs were for 4 cuts of its faces together."]}}